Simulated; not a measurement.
{"formula": "Rb2LiVO4", "space_group": "Cmc2_1", "property": "lattice thermal conductivity", "of": {"temperature_K": 600}, "method": {"name": "the phonons' Boltzmann equation with three-phonon, four-phonon and isotope scattering, and wave-like tunnelling between branches, on forces from r²SCAN", "program": "The DFT code, phono3py 4.13 and FourPhonon 1.3, with our own scripts for the force constants", "known_error": "In our tests near 300 K, some in PBEsol, crystals that were too anharmonic for this method or had imaginary modes came out at 0.3 to 4 times the measured value."}, "notes": ["An element's sites are numbered in the order in which the structure lists them.", "Wavevectors q are in the reciprocal axes of the conventional cell.", "The remaining notes are on the crystal's structure and ground state.", "In a chromate or an alkali metal's vanadate, the gap in r²SCAN can be too wide, as four were by 15 to 23% in our tests."], "caution": "Some of these results are doubtful; see the notes after them.", "values": {"conductivity_W_per_m_K": null}, "structure": {"cell": {"a": 5.859, "b": 11.684, "c": 7.878}, "sites": [["Rb", "4a", 0, 0.062, 0], ["Rb", "4a", 0, 0.3952, 0.1402], ["Li", "4a", 0, 0.2012, 0.4188], ["V", "4a", 0, 0.3091, 0.7008], ["O", "4a", 0, 0.1638, 0.6674], ["O", "4a", 0, 0.3656, 0.5002], ["O", "8b", 0.2385, 0.3535, 0.8074]], "relaxed_in": "r²SCAN", "starting_structure": "a measured one from the Crystallography Open Database"}, "ground_state": {"method": "r²SCAN", "program": "dft", "energy_above_hull_meV_per_atom": 0, "magnetic_order": "none"}, "notes_on_the_results": {"notes": ["The conductivity isn't settled, since the calculation gives its phonons a mean width of 16.2% of their frequencies, counting none as over 100%, which is too wide for the method, whose limit is 8%. That width may be the method's error, since the crystal has stiff bonds, with phonons up to 907 cm⁻¹, and where such bonds swing, as in a molecular ion, this method can overstate four-phonon scattering. Without four-phonon scattering, whose calculated rates are unsure once they are so high, the mean width would be 7.5%. The fitted force constants give no imaginary phonon.", "The solution itself came to 0.65 W/(m K), as a mean over directions. That and the figures below may be far off, and count as no values. In our tests, crystals that were too anharmonic mostly came out at 0.4 to 0.9 times their measured conductivities, but CuI at 4 times. The force constants were fitted to the forces in 86 randomly displaced supercells, with Born charges found by perturbation theory with r²SCAN.", "By direction, the solution came to 0.78 W/(m K) along a, 0.49 along b and 0.68 along c.", "The heat capacity is 2.27 MJ/(m³ K). In displacements as large as classical thermal motion's, the cubic forces are 24% of the harmonic ones. The strongest bonds set that figure, which says little of a loosely held atom. Over all the modes, most of which carry little heat, the phonons' widths are on average 16.2% of their frequencies, and would be 7.5% without four-phonon scattering. Four-phonon collisions make 43% of the scattering of those that carry the heat.", "Half of the heat is carried by phonons below 43 cm⁻¹, and nine tenths below 329, in a spectrum that reaches 907 and whose widest gap runs from 560 to 808. Half is carried by free paths of over 1.2 nm, in modes that hold 1.8% of the heat capacity. Half is carried by phonons that are faster than 1.8 km/s, and half by those that live longer than 0.70 ps. These medians follow whichever modes still carry the heat, so more scattering can raise them.", "By frequency, in steps of 50 cm⁻¹ from zero, the shares of the heat are 56, 20, 8, 4, 0, 0, 3, 4 and 1%, with 4% above 450. By branch, counted from the lowest at each wavevector, the first 6 carry 16, 25, 20, 3, 2 and 1%, and the other 42 together 33%.", "These are the 8 modes with the largest shares of the heat on this mesh of 450 wavevectors, each with its number of equivalent wavevectors, its frequency, speed and lifetime, and their joint share: branch 3 at q = (0, 1/5, 0), ×2, 22 cm⁻¹, 3.8 km/s, 5.6 ps, 3.6%; branch 2 at q = (1/9, 1/5, 0), ×4, 21 cm⁻¹, 2.6 km/s, 4.7 ps, 2.8%; branch 2 at q = (1/9, 1/5, 1/5), ×8, 29 cm⁻¹, 2.8 km/s, 1.8 ps, 2.5%; branch 3 at q = (0, 1/5, 1/5), ×4, 41 cm⁻¹, 3.8 km/s, 1.5 ps, 2.4%; branch 3 at q = (0, 0, 1/5), ×2, 38 cm⁻¹, 4.2 km/s, 1.8 ps, 2.4%; branch 2 at q = (0, 1/5, 1/5), ×4, 21 cm⁻¹, 2.3 km/s, 3.3 ps, 1.9%; branch 3 at q = (1/9, 1/5, 0), ×4, 32 cm⁻¹, 3.8 km/s, 1.5 ps, 1.9%; branch 3 at q = (1/9, 0, 0), ×2, 30 cm⁻¹, 4.3 km/s, 1.7 ps, 1.7%. The modes nearest Γ also stand for the longer waves that the mesh misses, so their shares, and those of the lowest frequencies, depend on the mesh. The four-phonon rates are sampled at random, so the lifetime and share of a mode that is scattered mostly that way can be far off.", "It would be 35% higher without four-phonon scattering, the same with one isotope of each element, and the same by relaxation times, which treat every collision as resisting the flow. Tunnelling between modes gives 66% of it, or 0.42 W/(m K), which is left out of the shares of the heat above. Our own correction for the longest sound waves, which phono3py's mesh samples poorly, gives 4% of the conductivity. In grains of 100 nm, whose walls scatter every phonon, it is 0.64 W/(m K), or 98% as much. That includes 0.42 W/(m K) of tunnelling, which was calculated again with the walls' scattering added to the modes' widths. Of the heat in those grains, tunnelling aside, half is carried below 45 cm⁻¹ and nine tenths below 332, and the lowest three branches carry 59%. With tunnelling, the conductivity within such a grain is 0.77 W/(m K) along a, 0.47 along b and 0.68 along c. Tunnelling isn't calculated again for the mean values without four-phonon scattering and with one isotope of each element, but is held at 0.42 W/(m K).", "By the fitted force constants, the lowest optical mode at Γ is 43 cm⁻¹, moving the atoms mostly along a, with 72% of its kinetic energy on Rb (52% on Rb2 and 20% on Rb1) and 26% on O (16% on O3); and the lowest mode of the waves that double the cell, at q = (0, 0, 1/2), is 24 cm⁻¹, moving the atoms mostly along a, with 58% of its kinetic energy on Rb (33% on Rb2 and 25% on Rb1), 29% on O (17% on O3) and 10% on V. Under 40 cm⁻¹ the fit can be off by tens of cm⁻¹, and can hide a weak instability. A mode can be low because its atoms are heavy, so these shares needn't show which atom is held most loosely.", "At 600 K its phonons are strongly damped. Heat then also shifts their frequencies, which is left out, and can change the value by a third or more. The widths and the four-phonon share may be too high, and the conductivity too low, since the crystal has stiff bonds, with phonons up to 907 cm⁻¹, and where such bonds swing, as in a molecular ion, this method can overstate four-phonon scattering.", "A separate calculation of its harmonic spectrum, by frozen waves, found no imaginary mode at its own wavevectors."]}, "run_times": {"this_property": ["Drawing of randomly displaced supercells: 2 s on 4 vCPUs (AMD EPYC).", "r²SCAN single point, 70 runs: from 6 s to 24 s (both of those: 64 atoms, 4 k-points) on 16 vCPUs, summing to 12 min.", "r²SCAN single point, 20 runs: from 13 s (48 atoms, 4 k-points) to 21 s (80 atoms, 2 k-points) on 4 vCPUs (AMD EPYC), summing to 6.0 min.", "r²SCAN DFPT permittivity and Born charges with their ground state (16 atoms, 45 k-points, further k-points of its own for the field's response): 13 s on 16 vCPUs (AMD EPYC).", "phono3py and FourPhonon, phonon Boltzmann transport with three-phonon scattering and randomly sampled four-phonon processes, after a fit of force constants to given forces (16 atoms, 450 three-phonon q-points): 2.5 min on 16 vCPUs (AMD EPYC).", "Together these used 4.4 vCPU-hours."]}}